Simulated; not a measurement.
{"formula": "BaRhS2", "space_group": "Cmcm", "property": "electric field gradients and quadrupole couplings", "method": {"name": "r²SCAN+rVV10", "program": "dft", "known_error": "In our tests on 74 crystals, none a known magnet or with a U, 83 quadrupole couplings lay typically 10% from the measured ones, but small ones can be far off, and in four salts with nearly degenerate d orbitals Fe's Mössbauer splittings were mostly 1.6 to 3 times too large."}, "notes": ["The gradients are for atoms at rest. Vzz is the tensor's principal value of largest size. A coupling is the size of eQVzz/h, for the isotope's tabulated quadrupole moment Q (Stone, IAEA, INDC(NDS)-0833, 2021).", "The gradients are those of the magnetic state, whose order, uneven filling of the orbitals or slight distortion can give a site a gradient or an asymmetry that the structure's symmetry forbids. Where it makes a site's atoms differ, the largest is given. An NQR line leaves out the hyperfine field of that order, which would split it."], "caution": "Some of these results are doubtful; see the notes after them.", "structure": {"cell": {"a": 6.725, "b": 10.755, "c": 5.404}, "sites": [["Ba", "4c", 0, 0.3501, 0.25], ["Rh", "4a", 0, 0, 0], ["S", "8g", 0.2352, 0.0992, 0.25]], "relaxed_in": "r²SCAN+rVV10", "starting_structure": "a calculated one from the Alexandria database"}, "values": {"sites": {"Ba": {"Vzz_1e21_V_per_m2": -7.91, "asymmetry": 1.0, "isotope": "137Ba", "quadrupole_coupling_size_MHz": 45.2, "highest_NQR_line_MHz": 26.0}, "Rh": {"Vzz_1e21_V_per_m2": -3.01, "asymmetry": 0.78}, "S": {"Vzz_1e21_V_per_m2": -8.77, "asymmetry": 0.06, "Vzz_axis": "at 83° to its shortest bond (to Rh)", "isotope": "33S", "quadrupole_coupling_size_MHz": 14.7, "highest_NQR_line_MHz": 7.36}}}, "ground_state": {"method": "r²SCAN+rVV10", "program": "dft", "energy_above_hull_meV_per_atom": 112, "magnetic_order": "ferromagnetic", "kind_of_order_is_decided_in_this_method": false}, "notes_on_the_results": {"notes": ["Among the atoms of S, Vzz lies along 2 different directions.", "By Löwdin's projections, S's p orbital along the axis of Vzz holds 1.66 electrons, and the two across it 1.48 each on average. These counts move charge from anions to cations, so they compare only between sites with like neighbours, and to about 0.03 electron. In our tests an imbalance of under 0.2 electron followed the gradient poorly.", "At Ba and Rh, a coarser mesh of k-points may change the gradient by up to a quarter, or by 0.04 × 10²¹ V/m² where it is small.", "Where the asymmetry is near 1, Vzz's sign and axis say little.", "The remaining notes are on the crystal's structure and ground state.", "The magnetic order is undecided, since the lowest states are too close to rank with confidence. DFT often gives a metal weak moments that the real one lacks, so this one's may not be real."]}, "run_times": {"this_property": ["r²SCAN+rVV10 single point with electric field gradients, 2 runs (8 atoms, spin-polarised): 53 s (1,000 k-points) and 2.2 min (2,112 k-points) on 16 vCPUs (Intel Xeon).", "r²SCAN+rVV10 single point (8 atoms, 512 k-points, spin-polarised): 55 s on 16 vCPUs (Intel Xeon).", "Together these used 65 vCPU-minutes."]}}